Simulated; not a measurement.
{"formula": "YNiZn", "space_group": "Pmma", "property": "Bader charges", "method": {"name": "r²SCAN, with Bader's analysis of the density", "program": "our DFT code", "known_error": "In our tests on over 100 crystals, our DFT code's and VASP's mean charges of an element differed by 0.01 e in the median, and by about 0.3 e at most, in perchlorates, where our DFT code's match a calculation with all the electrons."}, "notes": ["Sites are numbered by element in the order of the structure's list, and are given only where an element's atoms differ by 0.05 e or more.", "A Bader charge is not an oxidation state: in a salt it's usually smaller, and in an alloy it also counts how the atoms share the space.", "Our own script averages the atoms' charges, and gives any maximum of the density on a bond between two like atoms of a non-metal or metalloid to those atoms.", "Electrons between the atoms, as in an electride, count as an atom's unless the density has a maximum there."], "caution": "The crystal's structure or ground state is in some doubt; see the notes after the results.", "values": {"mean_charges_e": {"Y": 1.59, "Ni": -1.1, "Zn": -0.49}, "charges_of_unlike_sites_e": {"Ni1": -0.88, "Ni2": -1.2, "Zn1": -0.39, "Zn2": -0.54}, "mean_basin_volumes_Å3": {"Y": 15.8, "Ni": 18.8, "Zn": 19.0}}, "structure": {"cell": {"a": 12.123, "b": 3.81, "c": 6.962}, "sites": [["Y", "2e", 0.25, 0, 0.13], ["Y", "4i", 0.0442, 0, 0.7448], ["Ni", "2e", 0.25, 0, 0.5481], ["Ni", "4j", 0.0912, 0.5, 0.0484], ["Zn", "2f", 0.25, 0.5, 0.7833], ["Zn", "4j", 0.1363, 0.5, 0.419]], "relaxed_in": "r²SCAN", "starting_structure": "a calculated one from the Alexandria database"}, "ground_state": {"method": "r²SCAN", "program": "our DFT code", "energy_above_hull_meV_per_atom": 15, "magnetic_order": "none"}, "notes_on_the_results": {"notes": ["The remaining notes are on the crystal's structure and ground state.", "The crystal lies 15 meV per atom above another structure of this formula, one built by analogy with a form of YPdZn, in space group Pnma."]}, "run_times": {"this_property": ["Our DFT code, r²SCAN single point with Bader charges (18 atoms, 270 k-points): 20 s on 16 vCPUs (AMD EPYC)."]}}